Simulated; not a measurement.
{"formula": "SbO2F", "space_group": "Cc", "property": "point defect", "of": {"defect": "F on O's site", "site": ["O", "4a", 0.0665, 0.0781, 0.7489]}, "method": {"name": "r²SCAN supercell at one k-point, searched from several starting structures in PBEsol, relaxed in VASP, given its energies by single points in our DFT code, corrected for its size, and set against HSE06's band edges", "program": "VASP 6.6.1 for the supercells' structures, with our DFT code for their energies, our DFT code for the band edges and the permittivity, and pydefect 0.10.1 for the correction", "known_error": "This sort of defect wasn't checked systematically, but donors' levels deeper than 0.1 eV were 0.4 eV from measured ones on average, and anion vacancies' 0.6 eV; formation energies were 0.5 eV off for Schottky and Frenkel pairs, nearly all in halides, and a like calculation of neutral oxygen vacancies was 0.8 eV off. All those tests but the oxygen vacancies' had VASP's energies for the supercells, and not our DFT code's. The cells weren't relaxed again in our DFT code, which would usually change the energies only slightly."}, "notes": ["Charges from +1 to −1 were calculated, in a supercell of 64 atoms whose images lie 10.1 Å apart. There, at one mean-value k-point, away from Γ, VASP relaxed twelve defect structures with PBEsol, and then, with r²SCAN, the best at each charge that the defect held. A relaxation stops, often at its first step in the second functional, once it is predicted to gain under 4 meV more in the first or 8 meV in the second, and that gain is counted. One that runs out of steps may have up to 50 meV left. The size correction (after Kumagai and Oba) uses a static permittivity of 8.8 to 14.1 by axis. Of two sites it is on the one that is lowest at a charge of +1, by 0.13 eV in PBEsol. Its other charges were started only there, and on another site its levels may differ.", "The remaining notes are on the crystal's structure and ground state.", "The gap in r²SCAN is typically 20 to 30% too narrow, by our tests."], "caution": "Some of these results are doubtful; see the notes after them.", "values": {"host_band_gap_eV": 3.23, "stable_charges": [1, 0], "further_charges_may_be_stable": true, "transition_levels": [{"charges": "+1/0", "above_valence_band_eV": null, "below_conduction_band_eV": null}], "formation_energy_with_fermi_level_at_valence_band_top_eV": {"+1": -2.12, "0": null, "-1": 5.02}, "formation_energy_with_fermi_level_in_mid_gap_eV": -0.51, "growth_for_these_energies": {"chemical_potentials_from_elements_at_0_K_eV": {"F": -2.05, "O": -0.31}, "in_equilibrium_with": ["the phases into which the crystal would decompose, in its place", "solid Sb₂O₅", "solid SbOF₃ (structure by analogy)", "solid SbF₄ from the Materials Project"]}, "unpaired_electrons": {"+1": 0, "0": 1}}, "structure": {"cell": {"a": 8.618, "b": 5.17, "c": 5.468, "beta": 124.58}, "sites": [["Sb", "4a", 0, 0.2185, 0], ["O", "4a", 0.0665, 0.0781, 0.7489], ["O", "4a", 0.2403, 0.3804, 0.2622], ["F", "4a", 0.4315, 0.0559, 0.7495]], "relaxed_in": "r²SCAN", "starting_structure": "a calculated one from the Materials Project"}, "ground_state": {"method": "r²SCAN", "program": "our DFT code", "energy_above_hull_meV_per_atom": 24, "magnetic_order": "none"}, "notes_on_the_results": {"notes": ["Aligned by the mean electrostatic potential, HSE06's valence-band top lies 0.92 eV below r²SCAN's, and its conduction-band bottom 0.24 eV above r²SCAN's, whose gap is 2.08 eV with the supercell's settings. These values leave out spin–orbit coupling, which hardly changes the ground state's gap. Unless it is said below, a deep level stays put while those edges move, so its depth changes by that edge's shift.", "The formation energies and levels are from single points in our DFT code with r²SCAN, at the same k-point, on the structures that VASP relaxed: the perfect cell's and the defect's at charges of +1 and −1, and also as the trapped electron distorts it. The elements' energies are our DFT code's too, as the chemical potentials are. The structures, the spins, the orbitals that decide which states count and the relaxation that follows a capture are VASP's. So are r²SCAN's own gap and band edges above.", "It isn't known whether the defect can turn negative.", "At a charge of +1, it has 2 Sb at 2.04 Å, where O had 2 Sb at 1.91 Å. At a charge of 0 the defect has the localised electron. 29% of its orbital is on one Sb, with 24% in all on two O nearby. The Sb's 3 bonds to O, of 1.90 Å, lengthen by between 0.02 and 0.09 Å, and its 3 bonds to F, of 1.99 to 2.07 Å, lengthen by between 0.10 and 0.28 Å. Another bond of 2.13 Å, between one F and one Sb, shortens by 0.16 Å.", "By these energies the crystal can't form from F₂ and O₂ at 1000 K and 1 bar (−1.09 eV for F and −1.10 eV for O), so, of the growths that its competing phases allow, the one that needs the least of those gases is taken, whether or not it is the best. These energies put the crystal 7 meV per atom above its competing phases of other formulas, which is within the functional's error, so it is taken as level with them, which narrows the chemical potentials' range or fixes them.", "The following capture's numbers are only for information, and aren't settled, since the energy of one of its two charges isn't. At a charge of 0 the defect can capture a hole from the valence-band top, which frees 3.01 eV. The atoms then move, by 1.9 amu^½ Å in mass-weighted distance, and give 1.18 eV to phonons, so the emission peaks at 1.83 eV. Of that relaxation, 0.37 eV is the correction for the cell's size, mostly for the ions' polarisation beyond it. The motion and its forces are only those within the cell. By the forces that set off that motion, the phonons' mean energy is 66 meV, and so the Huang–Rhys factor is 18. That makes the band 0.66 eV wide at half its height in the cold, and 0.71 eV at 300 K. The two states' parabolas cross 0.71 eV up, which is the classical barrier to capture without light. Any error in HSE06's gap passes into these energies.", "At a charge of −1 the extra electrons spread widely from each of the search's usual starting structures that settled in PBEsol, whose conduction band lies too low. So four distorted starting structures were relaxed again at a k-point where that band lies 0.60 eV higher. The lowest structure that kept those electrons localised was relaxed in r²SCAN at the usual k-point, and kept them there too.", "At a charge of 0 the electron is loosely trapped. In our tests such ones came out up to 1.1 eV deeper than in HSE06, so that charge's energy and levels aren't settled.", "These numbers aren't settled, and are only for information. With the Fermi level at the valence-band top, the formation energy came out at 0.89 eV at a charge of 0. A localised carrier's energy is from an orbital of the distorted cell without it, and moves with its band edge from r²SCAN to HSE06. Counted from the valence-band top, the runs put the level (+1/0) at 3.01 eV.", "With the Fermi level less than 2.12 eV above the valence-band top its energy is below zero, so it would form until it had pushed the Fermi level back.", "Only the nearest neighbours are listed, so longer bonds may be left out. HSE06 often makes so wide a gap too narrow, by a few tenths of an eV or, in the widest, by over 2 eV, so levels may lie further from one edge or both than is given, and one just inside the true gap may be missed. The edges' error also passes into the formation energies of charged states, and of those with a shallow or localised carrier.", "The remaining notes are on the crystal's structure and ground state.", "The crystal lies 24 meV per atom above another structure of this formula, one from our own calculations in space group P2_1/c, whose strongest bonds, judged by their lengths, form layers."]}, "run_times": {"this_property": ["Our DFT code, r²SCAN single point, 5 runs: from 8 s (8 atoms, 100 k-points) to 42 s (64 atoms, 1 k-point, charged cell) on 4 vCPUs (Intel Xeon), summing to 2.4 min.", "Our DFT code, HSE06 single point with band energies (8 atoms, 100 k-points, bands at 2 k-points): 24 s on 16 vCPUs (Intel Xeon).", "Our DFT code, r²SCAN single point with band energies (8 atoms, 196 k-points, bands at 4 k-points): 11 s on 4 vCPUs (Intel Xeon).", "Our DFT code, r²SCAN DFPT Γ-point phonons, permittivity and Born charges with their ground state (8 atoms, 144 k-points, further k-points of its own for the field's response): 36 s on 16 vCPUs (Intel Xeon).", "pydefect, finite-size charge corrections, 16 runs: 2 to 4 s each on 4 vCPUs (AMD EPYC), summing to 46 s.", "Our DFT code, r²SCAN single point with band energies (8 atoms, 196 k-points, bands at 18 k-points): 10 s on 4 vCPUs (Intel Xeon).", "Its runs, timed or not, include those on the perfect crystal, and any on an element, but not those behind its hull of competing phases."]}}